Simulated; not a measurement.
{"formula": "LiTbSe2", "space_group": "R-3m", "property": "point defect", "of": {"defect": "Tb on Li's site"}, "method": {"name": "HSE06 supercell at one k-point, with the atoms held where r²SCAN left them after a search in PBEsol, and corrected for its size, with the 4f electrons of Tb held in the core, as many as Tb³⁺ has", "program": "VASP 6.6.1, with our DFT code for the band gap and the permittivities, and pydefect 0.10.1 for the correction", "known_error": "This sort of defect wasn't checked systematically, but donors' levels deeper than 0.1 eV were 0.3 eV from measured ones on average, and anion vacancies' 0.5 eV; any level at which the 4f shell of Tb gains or loses an electron is missing, and so is any charge that needs one."}, "notes": ["Charges from +2 to 0 were calculated, in a supercell of 48 atoms whose images lie 10.7 Å apart. There, at one mean-value k-point, away from Γ, VASP relaxed ten defect structures with PBEsol, and then, with r²SCAN, the best at each charge that the defect held. A relaxation stops, often at its first step in the second functional, once it is predicted to gain under 4 meV more in the first or 8 meV in the second, and that gain is counted. One that runs out of steps may have up to 50 meV left. The size correction (after Kumagai and Oba) uses a static permittivity of 17 to 21 by axis.", "Only the nearest neighbours are listed, so longer bonds may be left out.", "A shallow level's depth isn't the hybrid's own, since the model takes its mass and permittivity from the study in r²SCAN.", "The remaining notes are on the crystal's structure and ground state.", "Tb is calculated as trivalent, with its 4f electrons held in the core, so their moment and levels are left out. Its PAW file is pslibrary's, regenerated with an added f projector that was set by agreement with VASP.", "The gap in r²SCAN is typically 20 to 30% too narrow, by our tests."], "caution": "Some of these results are doubtful; see the notes after them.", "values": {"host_band_gap_eV": 2.31, "stable_charges": [2, 1, 0], "further_charges_may_be_stable": true, "transition_levels": [{"charges": "+2/+1", "above_valence_band_eV": 2.24, "below_conduction_band_eV": 0.06, "kind": "shallow donor"}, {"charges": "+1/0", "above_valence_band_eV": 2.29, "below_conduction_band_eV": 0.02, "kind": "shallow donor"}]}, "structure": {"cell": {"a": 4.074, "c": 19.484}, "sites": [["Li", "3a", 0, 0, 0], ["Tb", "3b", 0, 0, 0.5], ["Se", "6c", 0, 0, 0.2507]], "relaxed_in": "r²SCAN", "starting_structure": "a calculated one from the Materials Project"}, "ground_state": {"method": "r²SCAN", "program": "our DFT code", "energy_above_hull_meV_per_atom": 0, "magnetic_order_without_4f_moments": "none"}, "notes_on_the_results": {"notes": ["VASP then ran HSE06 on two of the defect's structures and on the perfect cell, with the atoms held. Those are the states that were stable in r²SCAN or might become so, and the hybrid hasn't tested any other charge. The valence-band top is the perfect cell's highest level, moved by r²SCAN's step from its k-point to the true top, and the gap of 2.3 eV is HSE06's by our DFT code. The 4f electrons of Tb are held in the core, so any band edge, level or trapping that they would bring is left out.", "As the Fermi level rises through the gap, the defect's charge goes from +2 to +1, then 0. (+2/+1) is shallow: no deeper state of its electron was found, and a hydrogen-like model with a calculated band mass of 0.43 free-electron masses binds it by roughly 0.062 eV. (+1/0) is shallow: no deeper state of its electron was found, and a hydrogen-like model with a calculated band mass of 0.43 free-electron masses binds it by roughly 0.016 eV. No negative state was found to be stable in the gap.", "Counting from the valence-band top, the study from r²SCAN's energies, in the same gap, has (+2/+1) shallow, about 0.062 eV from the conduction-band bottom by a hydrogen-like model; (+1/0) shallow, about 0.016 eV from the conduction-band bottom by a hydrogen-like model.", "At a charge of +2, it has 6 Se at 2.84 Å, where Li had 6 Se at 2.85 Å.", "In HSE06 some of the charge is in a band at a charge of +1, so that state is left out.", "No run was made at a negative charge, since the search stops where PBEsol shows no level of the defect's own for more electrons, so such a state isn't ruled out.", "These further numbers aren't settled. A state at a charge of +1 isn't counted, since some of the charge is in a band. If it is counted, then by HSE06's own states, at +2 and +1, (+2/+1) lies 0.17 eV below the conduction-band bottom. The energy of so spread an electron depends on the cell. At its one k-point, the perfect crystal's lowest empty level lies 0.38 eV above the conduction-band bottom, and the electron gains up to 0.12 eV by exchange with itself.", "The remaining notes are on the crystal's structure and ground state.", "Learned potentials relaxed some other structures of this formula and put them higher, and DFT didn't calculate them, so one may still be lower."]}, "run_times": {"this_property": ["Our DFT code, r²SCAN single point (4 atoms, 108 k-points): 7 s on 4 vCPUs (AMD EPYC).", "Our DFT code, HSE06 single point with band energies (4 atoms, 108 k-points, bands at 1 k-point): 25 s on 16 vCPUs (AMD EPYC).", "Our DFT code, r²SCAN single point with band energies (4 atoms, 196 k-points, bands at 4 k-points): 8 s on 4 vCPUs (AMD EPYC).", "Our DFT code, r²SCAN DFPT Γ-point phonons, permittivity and Born charges with their ground state (4 atoms, 108 k-points, 864-point k-mesh for the field's response in a reduced basis, 1,176-point k-mesh for the sum of the electric susceptibility): 3.1 min on 4 vCPUs (Intel Xeon 6975P-C).", "Our DFT code, r²SCAN DFPT Γ-point phonons with their ground state (4 atoms, 392 k-points): 1.7 min on 4 vCPUs (Intel Xeon 6975P-C).", "pydefect, finite-size charge corrections, 8 runs: 2 to 3 s each on 4 vCPUs, summing to 18 s.", "Its runs, timed or not, include those on the perfect crystal, and the semilocal search for the defect's structures."]}}